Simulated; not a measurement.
{"formula": "Mg3Fe2Ga", "space_group": "Fd-3m", "property": "orbital make-up of the electronic states", "method": {"name": "r²SCAN, with Löwdin's projections of the states", "program": "our DFT code", "known_error": "In our tests on 61 crystals, our DFT code and VASP agreed within 0.05 eV on a centre and 1 point on a share nine times in ten, but another choice of orbitals often changes a share by 10 to 60% of itself, and typically moves a centre by 0.1 eV, or by 0.3 for an early metal's d and 0.7 for a metal's p."}, "notes": ["Our DFT code projects the states on free atoms' orbitals, made orthogonal by Löwdin's method, and our own script averages over energy, so counts and shares are approximate.", "A shell's centre is the mean energy of the middle 80% of its filled states, over all its element's atoms, and its marks are the means around their 10% and 90% points. Its count includes its share of the bonds, so a formally empty shell has one too.", "Energies are from the Fermi level, and states are counted down to −12 eV, or −17 for Ga 4s and Ga 4p. A shell may have gaps between its marks, so its centre is a mean and needn't be a level. Weight in a distant band can pull a mark far out, and the centre too.", "Densities of states are of both spins, and are converged to about 5%, except beside narrow peaks and in dips. Those at the Fermi level are averaged over about 0.1 eV, so beside a steep edge they take in its tail.", "The rest of the states lies in shells that aren't named, such as most elements' outer s, or in no orbital, as between the atoms. Most metals' empty p shells aren't projected on, so their neighbours' counts and shares take in part of that weight.", "The remaining notes are on the crystal's structure and ground state.", "r²SCAN puts the magnetic metals Cr, Fe and Co too low in energy beside many of their compounds, so one that has been made can seem unstable, most of all where that element is among its competing phases.", "r²SCAN can give a metal moments that are too large, or that the real one lacks, and can choose the wrong order."], "caution": "The crystal's structure or ground state is in some doubt; see the notes after the results.", "structure": {"origin_choice": 2, "cell": {"a": 11.845}, "sites": [["Mg", "48f", 0.431, 0.125, 0.125], ["Fe", "32e", 0.1985, 0.1985, 0.1985], ["Ga", "16c", 0, 0, 0]], "relaxed_in": "r²SCAN", "starting_structure": "a guess, made by putting other elements into another crystal's structure, and relaxing or resizing it with learned potentials"}, "values": {"filled_shells": {"Fe 3d": {"electrons_per_atom": 6.8, "centre_eV": -2.7, "lower_mark_eV": -4.5, "upper_mark_eV": -0.9}, "Ga 4s": {"electrons_per_atom": 1.5, "centre_eV": -7.12, "lower_mark_eV": -9.1, "upper_mark_eV": -2.4}, "Ga 4p": {"electrons_per_atom": 3.3, "centre_eV": -3.32, "lower_mark_eV": -5.7, "upper_mark_eV": -0.7}}, "states_at_the_fermi_level_per_eV_per_atom": 0.39, "mean_states_per_eV_per_atom_in_ranges_from_the_fermi_level": {"−1.5 to 0 eV": 0.64, "−0.3 to 0 eV": 0.42, "0 to 0.3 eV": 0.4, "0 to 1.5 eV": 0.58}, "shares_at_the_fermi_level_percent": {"Fe 3d": 48, "Ga 4p": 15, "Ga 4s": 1, "the rest": 36}, "states_at_the_fermi_level_per_eV_per_atom_of_its_element": {"Fe 3d": 0.56, "Ga 4s": 0.034, "Ga 4p": 0.36}}, "ground_state": {"method": "r²SCAN", "program": "our DFT code", "energy_above_hull_meV_per_atom": 43, "magnetic_order": "antiferromagnetic"}, "notes_on_the_results": {"notes": ["Within 1.5 eV of the Fermi level the density of states, per eV and atom and averaged over about 0.1 eV, is highest (1.00) at +1.45 eV. Within 1.5 eV of the Fermi level it is lowest (0.39) at +0.05 eV.", "The remaining notes are on the crystal's structure and ground state.", "In its magnetic order, a distortion strains the crystal by up to 0.7% and shifts atoms by up to 0.02 Å, which is averaged out in the structure that is given."]}, "run_times": {"this_property": ["Our DFT code, r²SCAN single point with density of states (48 atoms, 5×5×5 k-mesh, 9×9×9 k-mesh for the density of states, spin-polarised): 15 min on 16 vCPUs (Intel Xeon)."]}}